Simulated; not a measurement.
{"formula": "NaI", "space_group": "Fm-3m", "property": "sound speeds, the Debye temperature, and rough estimates of the thermal conductivity", "method": {"name": "Christoffel's equation for sound, starting from the crystal as relaxed in BLYP", "program": "dft", "run_in": "BLYP", "by_quantity": ["Debye temperature, longitudinal speed of sound, transverse speed of sound: BLYP, from the elastic constants"], "in_general": "The elastic constants, from strained cells in the ground state's own method, give the speeds and the Debye temperature. Cahill's model gives the conductivity of a glass, and Slack's formula a rough one for the crystal, with no scattering calculated and the anharmonicity guessed from Poisson's ratio. In our test on 51 measured crystals, with r²SCAN's elastic constants, Slack's was typically off by a factor of 2.6, either way. The ground state's own program gives the stresses. Our own scripts fit the elastic constants to them, and apply the published formulas."}, "structure": {"cell": {"a": 6.663}, "sites": [["Na", "4a", 0, 0, 0], ["I", "4b", 0.5, 0.5, 0.5]], "relaxed_in": "BLYP", "starting_structure": "a measured one from the Crystallography Open Database"}, "values": {"longitudinal_sound_speed_of_a_polycrystal_in_km/s": 2.6, "shear_sound_speed_of_a_polycrystal_in_km/s": 1.47, "Debye_mean_of_the_sound_speeds_in_km/s": 1.63, "highest_sound_speed_in_any_direction_in_km/s": 2.61, "lowest_sound_speed_in_any_direction_in_km/s": 1.46, "acoustic_impedance_of_a_polycrystal_in_MRayl": 8.8, "Debye_temperature_from_the_elastic_constants_in_K": 146, "least_lattice_thermal_conductivity_at_300_K_by_Cahill's_model_in_W/(m_K)": 0.27, "lattice_thermal_conductivity_at_300_K_by_Slack's_formula_in_W/(m_K)": 2.1}, "notes_on_the_results": {"notes": ["Sound, from the elastic constants by the DFT code's BLYP: in a polycrystal 2.60 km/s lengthwise and 1.47 in shear, from a bulk modulus of 13.1 GPa, a shear modulus of 7.3 GPa and a density of 3.37 g/cm³. Its acoustic impedance is 8.8 MRayl.", "The three waves' speeds in km/s are 2.59, 1.48 and 1.48 along a. Over all directions they range from 1.46 to 2.61.", "Debye temperature: 146 K, from a mean speed of 1.63 km/s, which is over the single crystal's directions and weights the slowest waves most.", "Cahill's model gives 0.27 W/(m K) at 300 K for the conductivity that its lattice would have as a glass, which is roughly the least that it could have.", "Slack's formula gives 2.1 W/(m K) at 300 K, for 2 atoms in the primitive cell and a Grüneisen parameter of 1.58, which is only guessed from Poisson's ratio, 0.27. No scattering of phonons was calculated."]}, "run_times": {"this_calculation": ["BLYP relaxation in a fixed cell for the elastic constants, 2 runs (2 atoms, 6×6×6 k-mesh, 1 step): 2 s each on 4 vCPUs (Intel Xeon)."]}}